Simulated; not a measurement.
{"formula": "C13H12Cl2N2OZn", "space_group": "P-1", "property": "effective masses", "method": {"name": "r²SCAN+rVV10 without spin–orbit coupling or phonons, as the bare bands' conductivity masses, averaged over each edge's carriers at 300 K", "program": "The DFT code and BoltzTraP2 26.3.1"}, "notes": ["A carrier's mass is the harmonic mean over directions.", "The distance to the next band is the least at one k-point, among the states within 0.1 eV of the edge.", "A density-of-states mass gives the effective density of states at 300 K, and can lie under the conductivity mass where a band isn't parabolic.", "Values are capped at 50 mₑ. A heavier mass is only rough, and the interpolation's noise can make it far too light.", "Coordinates of k are in the reciprocal axes of the conventional cell.", "The remaining notes are on the crystal's structure and ground state.", "In a crystal of molecules, the gap in r²SCAN+rVV10 was typically 35 to 45% narrower than by G₀W₀ in our tests."], "structure": {"cell": {"a": 8.005, "b": 9.03, "c": 10.727, "alpha": 87.63, "beta": 77.08, "gamma": 64.55}, "sites": [["N", "2i", 0.0254, 0.3286, 0.4088], ["N", "2i", 0.0578, 0.5145, 0.212], ["H", "2i", 0.0604, 0.9398, 0.7919], ["H", "2i", 0.0575, 0.2171, 1.0165], ["H", "2i", 0.2004, 0.8316, 0.0208], ["H", "2i", 0.2395, 0.9258, 0.2814], ["H", "2i", 0.2669, 0.6788, 0.8938], ["H", "2i", 0.2633, 0.5814, 0.5896], ["H", "2i", 0.2633, 0.7442, 0.46], ["H", "2i", 0.3163, 0.1735, 0.5067], ["H", "2i", 0.3386, -0.0103, 0.6871], ["H", "2i", 0.368, 0.215, 0.9301], ["H", "2i", 0.4077, 0.3892, 0.7447], ["H", "2i", 0.438, 0.6767, 0.9749], ["Zn", "2i", 0.2613, 0.336, 0.2883], ["C", "2i", 0.0255, 0.228, 0.5123], ["C", "2i", 0.0503, 0.022, 0.7142], ["C", "2i", 0.0779, 0.6087, 0.1165], ["C", "2i", 0.0748, 0.2917, 0.9377], ["C", "2i", 0.119, 0.9016, 0.3267], ["C", "2i", 0.1144, 0.4826, 0.739], ["C", "2i", 0.1256, 0.5845, 0.632], ["C", "2i", 0.1323, 0.7991, 0.4273], ["C", "2i", 0.1951, 0.151, 0.5538], ["C", "2i", 0.2075, 0.0485, 0.6546], ["C", "2i", 0.25, 0.2914, 0.8885], ["C", "2i", 0.2726, 0.3869, 0.7865], ["C", "2i", 0.2896, 0.7035, 0.9859], ["O", "2i", 0.2543, 0.5954, 0.0791], ["Cl", "2i", 0.4012, 0.1094, 0.1593], ["Cl", "2i", 0.4586, 0.3866, 0.3727]], "relaxed_in": "r²SCAN+rVV10", "starting_structure": "a measured one from the Crystallography Open Database"}, "values": {"electron_mass_mₑ": 16, "electron_masses_by_direction_mₑ": {"at 18° from a": 8.7, "at 15° from [1−11]": 19, "at 2° from [1−1−1]": 45}, "electron_density_of_states_mass_mₑ": 8.3, "effective_density_of_conduction_states_at_300_K_per_cm3": 6e+20, "conduction_bottom_at": "zone-boundary point k = (0, 0, 0.5)", "distance_to_the_next_conduction_band_eV": 0.07, "hole_mass_mₑ": 7.2, "hole_masses_by_direction_mₑ": {"along b": 2.8, "at 3° from c": 18, "normal to the bc plane": "over 50"}, "hole_density_of_states_mass_mₑ": 7.9, "effective_density_of_valence_states_at_300_K_per_cm3": 5.6e+20, "valence_top_at": "zone-boundary point k = (0, 0.5, −0.5)", "distance_to_the_next_valence_band_eV": 0.2}, "ground_state": {"method": "r²SCAN+rVV10", "program": "dft", "energy_above_hull_meV_per_atom": 217, "magnetic_order": "none"}, "notes_on_the_results": {"notes": ["Holes, whose edge lies at the zone-boundary point k = (0, 0.5, −0.5): 2.77 mₑ along b, 18.4 at 3° from c and 310 normal to the bc plane, with a harmonic mean of 7.17. Their density-of-states mass, with all bands and valleys, is 7.93 mₑ. At the edge's own wavevector, the next band lies 0.36 eV lower. Among the states within 0.1 eV of the edge, that vertical distance falls to about 0.20 eV.", "The remaining notes are on the crystal's structure and ground state.", "Its volume ends 7% smaller than in the measured structure from which it began. The calculation leaves out thermal and zero-point expansion."], "on_the_method": {"known_error": "We have no test on crystals of molecules or on bands as narrow as its electrons' and holes', whose masses depend strongly on the functional, and whose real carriers often hop as small polarons."}}, "run_times": {"this_property": ["r²SCAN+rVV10 single point with band energies, 4 runs (62 atoms, 18 k-points): from 14 s (bands at 42 k-points) to 2.2 min (bands at 320 k-points) on 16 vCPUs, summing to 4.3 min.", "BoltzTraP2, band interpolation and Boltzmann transport (62 atoms, 4 bands, 299 irreducible k-points): 4 s on 4 vCPUs (AMD EPYC).", "Together these used 69 vCPU-minutes."]}}